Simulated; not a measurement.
{"case": "S in place of Ge or Si at the interface of Si on Si₀.₇₅Ge₀.₂₅(001)", "method": "The results below are calculated by density functional theory, and not measured. Each follows the name of its functional. The learned potential PET-MAD relaxed 249 starting structures. From its lowest, undistorted sites and displacements of the best, r²SCAN in our DFT code (PAW, 500 eV, Gaussian smearing of 0.1 eV) relaxed 36 to 0.02 eV/Å on a shifted 3×3 k-mesh, and gave the listed sites' values on 7×7. The cell keeps the clean superlattice's size. HSE06, also in our DFT code, ran on the whole cell at r²SCAN's structures. Its value is its difference from r²SCAN on 3×3, added to r²SCAN's. Taking that on 2×2 instead moves the energies and shifts that are given by up to 0.01 eV. Band edges are the bulk crystal's in the same functional, placed in the cell by the potential at its atoms. For the lower density, only each region's lowest site, and any undistorted rival of a distorted one, were relaxed again by r²SCAN in a wider cell, with spin where they had it and values on 4×4. The meshes leave a change of under about 0.03 eV between the densities unresolved. A site has spin only where a moment is given. Nothing has spin–orbit coupling.", "check_against_measurements": "Eight partition energies, of B, P and As between Si or Ge and SiGe and of Be and Zn at junctions on GaAs and InP, were compared with values worked out from measured concentrations, after scaling to the measured alloy where that differed. r²SCAN had the preferred side right in all eight and missed them by 0.05 eV (root mean square), and HSE06 by 0.07 eV, against 0.12 eV for guessing no preference. Arsenic was tested only against Ge, and the values on Si are means over two ordered alloys, of which that with 25% Ge gave P no preference. No measurement tested the segregation energies to the interface itself, the shifts, the offsets, any interstitial, any other dopant or host, or any other sort of junction.", "numerical_checks": "In 13 cases at such junctions, r²SCAN single points in VASP came within 0.02 eV of our DFT code's for one segregation energy each and any shift, and a finer k-mesh moved those by up to 0.02 eV. A longer search found no lower site for that energy. In eight more, with Li, Na, Cu, Br, Tl, Pb, Sc and Cd, r²SCAN in VASP came within 0.03 eV.", "limits": "This is one ordered interface at 0 K, with one dopant atom in each cell. It has no steps, dislocations, vacancies, clusters or second phases, which can dominate a real sample, and nothing tests whether so much of the dopant would dissolve.", "interface": "Calculated figures here are r²SCAN's, unless another method is named. The cell is a coherent (001) superlattice of 27 Å of Si₀.₇₅Ge₀.₂₅ and 27 Å of Si, in the diamond structure, at r²SCAN's lattice constant of Si₀.₇₅Ge₀.₂₅ (a = 5.495 Å). The Si is stretched by 0.9% in the plane. The Si₀.₇₅Ge₀.₂₅ is an ordered stand-in for the random alloy, in which every atom has one Ge and three Si neighbours. Its planes come in pairs, alternately of pure Si and half Ge, and it ends at both faces in one plane of pure Si. The atoms and the period were relaxed in r²SCAN from the ideal lattice's sites. No intermixed or stepped interface was tried, and there are no dislocations.", "definitions": "The segregation energy is that of the cell with S on the lowest site found at the interface, less that with it on the lowest found in one side's interior, both in place of Ge or Si. It is negative where the dopant prefers the interface, which reaches from about 3.7 Å under the boundary to 2.7 Å over it. The boundary is the height at which Si₀.₇₅Ge₀.₂₅, below, meets Si. The energies in sites count from that lowest site at the interface. Every cell is neutral and has one dopant, so in an interior too the dopants form a sheet. Its carriers can pass to the other side, 1 to 2 nm away, so that reference isn't a bulk crystal's at a set Fermi level. The shift is the rise that the dopant gives to the bands of Si against those of Si₀.₇₅Ge₀.₂₅, from the electrostatic potential at each side's deep atoms, followed along its slope to the boundary. Only one of the cell's two interfaces is doped. An offset is the edge of Si less that of Si₀.₇₅Ge₀.₂₅. S was also tried as an interstitial, with DFT only where the potential put that near the lowest. Sites that replace different atoms are compared at the chemical potentials that the crystals Si₃Ge and Si set.", "warnings": ["The alloy is one ordered arrangement. In r²SCAN two such alloys on Si departed from a steady trend with Ge by about 0.1 eV in the conduction offset and 0.06 eV in donors' energies, so smaller values needn't have a random alloy's sign.", "Some of these results are doubtful; see the notes after them."], "dopant_density_in_1e14_per_cm2": 1.66, "segregation_energy_eV": {"from the interior of Si₀.₇₅Ge₀.₂₅": {"r2SCAN": 0.01, "HSE06": 0.01}, "from the interior of Si": {"r2SCAN": -0.06, "HSE06": -0.06}}, "band_offset_shift_eV": {"r2SCAN": null, "HSE06": null}, "lowest_site_at_the_interface": {"relaxed_in": "r2SCAN", "place": "the second atomic layer of Si₀.₇₅Ge₀.₂₅", "sort": "in place of Ge", "height_over_the_boundary_A": -2.0, "neighbours": "3 Si at 2.40 to 2.43 Å and 1 Ge at 2.71 Å", "replaces_atom": 73}, "partition_energy_eV": {"inside Si less inside Si₀.₇₅Ge₀.₂₅": {"r2SCAN": 0.06, "HSE06": 0.07}}, "band_offsets_eV": {"r2SCAN": {"clean": {"valence": -0.06, "conduction": -0.06}}, "HSE06": {"clean": {"valence": -0.09, "conduction": -0.06}}}, "at_a_lower_density_in_r2SCAN": {"dopant_density_in_1e14_per_cm2": 0.83, "segregation_energy_eV": {"from the interior of Si₀.₇₅Ge₀.₂₅": 0.02, "from the interior of Si": -0.06}, "band_offset_shift_eV": null, "neighbours_at_the_interface": "3 Si at 2.40 to 2.43 Å and 1 Ge at 2.69 Å"}, "sites": [{"relaxed_in": "r2SCAN", "place": "the interior of Si₀.₇₅Ge₀.₂₅", "sort": "in place of Si", "height_over_the_boundary_A": -15.9, "neighbours": "3 Si at 2.40 to 2.45 Å and 1 Ge at 2.69 Å", "replaces_atom": 33, "counts_as_the_interface": false, "energy_eV": {"r2SCAN": 0.09}}, {"relaxed_in": "r2SCAN", "place": "the interior of Si₀.₇₅Ge₀.₂₅", "sort": "in place of Ge", "height_over_the_boundary_A": -14.5, "neighbours": "3 Si at 2.40 to 2.43 Å and 1 Ge at 2.68 Å", "replaces_atom": 37, "counts_as_the_interface": false, "energy_eV": {"r2SCAN": -0.01, "HSE06": -0.01}}, {"relaxed_in": "r2SCAN", "place": "the sixth atomic layer of Si₀.₇₅Ge₀.₂₅", "sort": "in place of Ge", "height_over_the_boundary_A": -7.5, "neighbours": "3 Si at 2.40 to 2.43 Å and 1 Ge at 2.69 Å", "replaces_atom": 57, "counts_as_the_interface": false, "energy_eV": {"r2SCAN": -0.01}}, {"relaxed_in": "r2SCAN", "place": "the third atomic layer of Si₀.₇₅Ge₀.₂₅", "sort": "in place of Ge", "height_over_the_boundary_A": -3.5, "neighbours": "3 Si at 2.39 to 2.43 Å and 1 Ge at 2.71 Å", "replaces_atom": 69, "counts_as_the_interface": true, "energy_eV": {"r2SCAN": 0.0, "HSE06": 0.0}, "band_offset_shift_eV": {"r2SCAN": null, "HSE06": null}}, {"relaxed_in": "r2SCAN", "place": "the second atomic layer of Si₀.₇₅Ge₀.₂₅", "sort": "in place of Ge", "height_over_the_boundary_A": -2.0, "neighbours": "3 Si at 2.40 to 2.43 Å and 1 Ge at 2.71 Å", "replaces_atom": 73, "counts_as_the_interface": true, "energy_eV": {"r2SCAN": 0.0, "HSE06": 0.0}, "band_offset_shift_eV": {"r2SCAN": null, "HSE06": null}}, {"relaxed_in": "r2SCAN", "place": "the first atomic layer of Si₀.₇₅Ge₀.₂₅", "sort": "in place of Si", "height_over_the_boundary_A": -0.6, "neighbours": "3 Si at 2.39 to 2.44 Å and 1 Ge at 2.70 Å", "replaces_atom": 77, "counts_as_the_interface": true, "energy_eV": {"r2SCAN": 0.05}, "band_offset_shift_eV": {"r2SCAN": null}}, {"relaxed_in": "r2SCAN", "place": "the second atomic layer of Si", "sort": "in place of Si", "height_over_the_boundary_A": 2.0, "neighbours": "4 Si at 2.45 to 2.49 Å", "replaces_atom": 85, "counts_as_the_interface": true, "energy_eV": {"r2SCAN": 0.05}, "band_offset_shift_eV": {"r2SCAN": null}}, {"relaxed_in": "r2SCAN", "place": "the interior of Si", "sort": "in place of Si", "height_over_the_boundary_A": 12.8, "neighbours": "4 Si at 2.46 to 2.49 Å", "replaces_atom": 117, "counts_as_the_interface": false, "energy_eV": {"r2SCAN": 0.06, "HSE06": 0.06}}], "change_in_an_electrons_potential_energy": {"about": "In r²SCAN, with the dopant on that lowest site: the median over the other atoms in slices of 4 Å, against the deep atoms of Si₀.₇₅Ge₀.₂₅.", "height_over_the_boundary_A": [-25, -22, -19, -14, -10, -6, -2, 2, 6, 10, 14, 18, 22, 26], "eV": [0.04, 0.04, 0.03, 0.01, -0.03, -0.12, -0.2, -0.12, -0.03, 0.01, 0.03, 0.04, 0.05, 0.05]}, "why_null": ["For r²SCAN's shift, HSE06's shift, the lower density's shift and a shift in sites: the doped cell has a partly filled band or bent bands, so that the shift depends on where it's read."], "structures": {"about": "Cartesian positions in Å, both relaxed in r²SCAN. The doped one has the lowest site at the interface, and began from PET-MAD's relaxed structure. Atoms count from 1.", "cell": [[7.7711, 0.0, 0.0], [0.0, 7.7711, 0.0], [0.0, 0.0, 54.504]], "boundary_z": 27.49, "clean": ["Si 3.889 1.916 0.688", "Si 0.004 5.802 0.689", "Si 3.889 5.855 0.688", "Si 0.003 1.969 0.688", "Ge -0.028 0.000 2.053", "Ge 3.858 3.886 2.053", "Si 3.914 0.000 2.068", "Si 0.029 3.886 2.067", "Ge 1.962 0.000 3.456", "Ge 5.848 3.885 3.457", "Si 5.813 0.000 3.469", "Si 1.928 3.885 3.469", "Si 1.944 1.959 4.836", "Si 5.830 5.844 4.836", "Si 1.944 5.811 4.836", "Si 5.830 1.926 4.836", "Si 3.887 1.922 6.182", "Si 0.001 5.807 6.182", "Si 3.887 5.848 6.182", "Si 0.001 1.963 6.182", "Ge -0.022 -0.001 7.554", "Ge 3.863 3.885 7.553", "Si 3.906 0.000 7.556", "Si 0.021 3.885 7.557", "Ge 1.964 0.000 8.957", "Ge 5.849 3.885 8.956", "Si 5.809 -0.001 8.958", "Si 1.924 3.885 8.958", "Si 1.942 1.961 10.330", "Si 5.828 5.847 10.330", "Si 1.942 5.809 10.330", "Si 5.828 1.923 10.330", "Si 3.885 1.923 11.676", "Si -0.001 5.808 11.676", "Si 3.885 5.848 11.676", "Si -0.001 1.962 11.676", "Ge -0.023 -0.001 13.049", "Ge 3.862 3.885 13.049", "Si 3.903 0.000 13.050", "Si 0.018 3.885 13.050", "Ge 1.962 0.001 14.452", "Ge 5.848 3.886 14.452", "Si 5.807 0.000 14.451", "Si 1.921 3.886 14.451", "Si 1.941 1.963 15.825", "Si 5.825 5.848 15.825", "Si 1.940 5.809 15.825", "Si 5.826 1.924 15.824", "Si 3.883 1.924 17.171", "Si -0.003 5.810 17.170", "Si 3.883 5.848 17.171", "Si -0.003 1.963 17.170", "Ge -0.023 0.000 18.544", "Ge 3.862 3.886 18.544", "Si 3.902 0.001 18.543", "Si 0.016 3.886 18.543", "Ge 1.963 0.001 19.948", "Ge 5.847 3.886 19.947", "Si 5.805 0.001 19.944", "Si 1.919 3.886 19.944", "Si 1.940 1.965 21.319", "Si 5.826 5.849 21.319", "Si 1.940 5.808 21.319", "Si 5.825 1.923 21.319", "Si 3.882 1.927 22.665", "Si -0.003 5.813 22.665", "Si 3.882 5.846 22.665", "Si -0.003 1.960 22.665", "Ge -0.020 0.001 24.044", "Ge 3.865 3.887 24.044", "Si 3.900 0.001 24.032", "Si 0.014 3.886 24.032", "Ge 1.969 0.000 25.447", "Ge 5.855 3.885 25.448", "Si 5.799 0.000 25.433", "Si 1.913 3.886 25.433", "Si 1.939 1.969 26.813", "Si 5.825 5.856 26.812", "Si 1.939 5.802 26.813", "Si 5.825 1.916 26.813", "Si 3.882 1.950 28.161", "Si -0.003 5.835 28.162", "Si 3.882 5.821 28.161", "Si -0.003 1.936 28.161", "Si 0.005 0.000 29.520", "Si 3.891 3.885 29.520", "Si 3.876 0.000 29.507", "Si -0.009 3.886 29.508", "Si 1.943 0.000 30.871", "Si 5.829 3.885 30.871", "Si 5.824 0.000 30.859", "Si 1.938 3.885 30.859", "Si 1.941 1.946 32.217", "Si 5.827 5.831 32.217", "Si 1.941 5.825 32.217", "Si 5.827 1.940 32.217", "Si 3.884 1.944 33.569", "Si -0.001 5.829 33.568", "Si 3.884 5.827 33.568", "Si -0.002 1.942 33.569", "Si 0.000 0.000 34.921", "Si 3.885 3.886 34.921", "Si 3.883 0.000 34.919", "Si -0.002 3.886 34.919", "Si 1.942 0.000 36.273", "Si 5.828 3.885 36.273", "Si 5.827 0.000 36.271", "Si 1.941 3.885 36.271", "Si 1.942 1.943 37.624", "Si 5.827 5.829 37.623", "Si 1.942 5.828 37.623", "Si 5.827 1.942 37.623", "Si 3.885 1.943 38.975", "Si -0.001 5.828 38.975", "Si 3.885 5.828 38.975", "Si -0.001 1.943 38.975", "Si 0.000 0.000 40.326", "Si 3.885 3.885 40.327", "Si 3.885 0.000 40.327", "Si -0.001 3.886 40.327", "Si 1.942 0.000 41.678", "Si 5.828 3.886 41.678", "Si 5.828 0.000 41.678", "Si 1.943 3.886 41.678", "Si 1.943 1.943 43.030", "Si 5.828 5.828 43.030", "Si 1.943 5.829 43.030", "Si 5.828 1.943 43.030", "Si 3.886 1.943 44.381", "Si 0.000 5.828 44.381", "Si 3.886 5.829 44.381", "Si 0.000 1.943 44.382", "Si 0.000 0.000 45.732", "Si 3.886 3.886 45.732", "Si 3.886 0.000 45.734", "Si 0.001 3.886 45.734", "Si 1.942 0.001 47.084", "Si 5.828 3.886 47.084", "Si 5.830 0.001 47.085", "Si 1.945 3.886 47.086", "Si 1.944 1.942 48.437", "Si 5.829 5.828 48.436", "Si 1.944 5.830 48.436", "Si 5.829 1.944 48.436", "Si 3.887 1.941 49.788", "Si 0.001 5.826 49.788", "Si 3.887 5.831 49.788", "Si 0.001 1.946 49.788", "Si -0.001 0.001 51.133", "Si 3.885 3.886 51.133", "Si 3.890 0.000 51.146", "Si 0.004 3.886 51.146", "Si 1.938 0.000 52.485", "Si 5.823 3.886 52.485", "Si 5.837 0.000 52.498", "Si 1.952 3.886 52.497", "Si 1.946 1.936 53.843", "Si 5.832 5.821 53.844", "Si 1.946 5.836 53.843", "Si 5.831 1.950 53.844"], "doped": ["Si 3.812 1.901 0.696", "Si -0.074 5.787 0.695", "Si 3.812 5.840 0.695", "Si -0.074 1.955 0.695", "Ge -0.106 -0.015 2.061", "Ge 3.780 3.871 2.061", "Si 3.836 -0.015 2.075", "Si -0.050 3.871 2.075", "Ge 1.883 -0.015 3.465", "Ge 5.769 3.870 3.465", "Si 5.734 -0.015 3.477", "Si 1.848 3.870 3.477", "Si 1.863 1.944 4.845", "Si 5.749 5.830 4.845", "Si 1.863 5.797 4.845", "Si 5.749 1.911 4.845", "Si 3.805 1.907 6.191", "Si -0.080 5.792 6.192", "Si 3.805 5.834 6.191", "Si -0.080 1.948 6.192", "Ge -0.106 -0.015 7.564", "Ge 3.779 3.870 7.563", "Si 3.823 -0.015 7.567", "Si -0.062 3.870 7.567", "Ge 1.880 -0.016 8.968", "Ge 5.764 3.870 8.966", "Si 5.725 -0.016 8.968", "Si 1.840 3.870 8.969", "Si 1.857 1.946 10.342", "Si 5.742 5.831 10.341", "Si 1.857 5.794 10.342", "Si 5.741 1.908 10.341", "Si 3.799 1.907 11.689", "Si -0.088 5.792 11.687", "Si 3.799 5.832 11.689", "Si -0.088 1.947 11.687", "Ge -0.114 -0.016 13.058", "Ge 3.775 3.870 13.062", "Si 3.817 -0.016 13.064", "Si -0.069 3.870 13.062", "Ge 1.870 -0.016 14.461", "Ge 5.761 3.870 14.466", "Si 5.719 -0.016 14.467", "Si 1.833 3.870 14.464", "Si 1.849 1.945 15.836", "Si 5.738 5.831 15.842", "Si 1.848 5.795 15.836", "Si 5.738 1.909 15.842", "Si 3.789 1.906 17.181", "Si -0.090 5.791 17.189", "Si 3.789 5.834 17.181", "Si -0.090 1.949 17.189", "Ge -0.113 -0.015 18.558", "Ge 3.757 3.870 18.548", "Si 3.814 -0.015 18.556", "Si -0.076 3.870 18.567", "Ge 1.875 -0.015 19.960", "Ge 5.739 3.871 19.952", "Si 5.716 -0.015 19.959", "Si 1.829 3.870 19.969", "Si 1.854 1.942 21.339", "Si 5.727 5.838 21.332", "Si 1.854 5.799 21.339", "Si 5.726 1.904 21.332", "Si 3.792 1.901 22.693", "Si -0.098 5.784 22.665", "Si 3.792 5.841 22.693", "Si -0.098 1.959 22.665", "Ge -0.257 -0.014 23.978", "Ge 3.796 3.871 24.041", "Si 3.887 -0.015 24.062", "Si -0.072 3.871 24.034", "S 1.975 -0.016 25.507", "Ge 5.780 3.871 25.455", "Si 5.710 -0.015 25.499", "Si 1.841 3.871 25.402", "Si 1.898 2.018 26.825", "Si 5.768 5.828 26.833", "Si 1.898 5.720 26.828", "Si 5.767 1.914 26.833", "Si 3.827 1.937 28.166", "Si -0.048 5.826 28.149", "Si 3.827 5.805 28.167", "Si -0.047 1.916 28.148", "Si -0.049 -0.014 29.513", "Si 3.826 3.871 29.524", "Si 3.814 -0.014 29.506", "Si -0.047 3.871 29.492", "Si 1.884 -0.015 30.872", "Si 5.780 3.870 30.864", "Si 5.767 -0.015 30.851", "Si 1.881 3.871 30.863", "Si 1.881 1.930 32.217", "Si 5.771 5.816 32.209", "Si 1.882 5.812 32.217", "Si 5.770 1.925 32.210", "Si 3.827 1.928 33.563", "Si -0.062 5.816 33.567", "Si 3.828 5.813 33.563", "Si -0.062 1.925 33.567", "Si -0.062 -0.015 34.921", "Si 3.826 3.871 34.916", "Si 3.824 -0.015 34.916", "Si -0.064 3.871 34.917", "Si 1.882 -0.015 36.271", "Si 5.766 3.871 36.271", "Si 5.765 -0.015 36.271", "Si 1.881 3.871 36.267", "Si 1.880 1.929 37.621", "Si 5.764 5.814 37.623", "Si 1.879 5.813 37.621", "Si 5.764 1.928 37.623", "Si 3.821 1.928 38.975", "Si -0.064 5.813 38.974", "Si 3.821 5.813 38.975", "Si -0.064 1.928 38.974", "Si -0.065 -0.015 40.326", "Si 3.820 3.871 40.327", "Si 3.820 -0.015 40.327", "Si -0.065 3.871 40.327", "Si 1.877 -0.015 41.679", "Si 5.763 3.871 41.679", "Si 5.763 -0.015 41.678", "Si 1.877 3.871 41.679", "Si 1.876 1.928 43.031", "Si 5.762 5.814 43.031", "Si 1.876 5.814 43.031", "Si 5.761 1.928 43.031", "Si 3.818 1.928 44.383", "Si -0.067 5.814 44.383", "Si 3.818 5.814 44.383", "Si -0.067 1.929 44.383", "Si -0.069 -0.015 45.735", "Si 3.817 3.871 45.735", "Si 3.817 -0.015 45.736", "Si -0.068 3.871 45.736", "Si 1.873 -0.015 47.087", "Si 5.758 3.871 47.087", "Si 5.760 -0.015 47.089", "Si 1.875 3.871 47.089", "Si 1.873 1.927 48.440", "Si 5.758 5.813 48.440", "Si 1.873 5.815 48.440", "Si 5.758 1.929 48.440", "Si 3.815 1.926 49.793", "Si -0.071 5.811 49.793", "Si 3.815 5.816 49.793", "Si -0.071 1.931 49.793", "Si -0.075 -0.015 51.139", "Si 3.811 3.871 51.139", "Si 3.816 -0.015 51.151", "Si -0.069 3.871 51.151", "Si 1.863 -0.015 52.491", "Si 5.749 3.871 52.491", "Si 5.763 -0.015 52.503", "Si 1.877 3.871 52.503", "Si 1.870 1.921 53.850", "Si 5.755 5.806 53.850", "Si 1.870 5.821 53.850", "Si 5.755 1.935 53.850"]}, "notes_on_the_results": {"warnings": ["A form of the main sites' sort that r²SCAN puts up to 0.4 eV lower was set aside, in which an atom beside S bonds to one beside its copy in the next cell. Where such forms were tried in a wider cell of bulk-like Si, they didn't survive."]}, "run_times": ["r²SCAN relaxation in our DFT code, 41 runs (160 to 320 atoms): 93 to 565 s each on 16 vCPUs (AMD EPYC, Intel Xeon).", "search of the dopant's sites with the learned potential PET-MAD (160 atoms): 431 s on 16 vCPUs (AMD EPYC).", "r²SCAN single point in our DFT code, 29 runs (2 to 160 atoms): 8 to 589 s each on 16 vCPUs (AMD EPYC, Intel Xeon).", "HSE06 single point in our DFT code, 5 runs (160 atoms): 128 to 193 s each on 32 vCPUs (AMD EPYC).", "HSE06 single point in our DFT code, 7 runs (2 to 160 atoms): 9 to 139 s each on 16 vCPUs (AMD EPYC).", "r²SCAN single point in our DFT code, 4 runs (320 atoms): 146 to 336 s each on 32 vCPUs (AMD EPYC).", "r²SCAN band edges of a bulk crystal in our DFT code, 4 runs (2 to 8 atoms): 5 to 10 s each on 16 vCPUs (AMD EPYC).", "HSE06 band edges of a bulk crystal in our DFT code, 2 runs (2 to 8 atoms): 11 to 12 s each on 16 vCPUs (AMD EPYC)."]}